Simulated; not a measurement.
{"material": "amorphous SiO₂/largely crystalline HfO₂ with an oxide layer of 75% Zr and 25% P", "family": "dipole layers between amorphous silica and largely crystalline hafnia", "design": {"dopant": "P", "codopant": "Zr", "share": 75}, "added_cations_1e14_per_cm2": {"P": 1.81, "Zr": 5.44}, "method": "Learned potentials made this structure. NEP89 quenched the two films, and PET-MAD relaxed them, and then, with every mass set to 25 u, melted the middle of the stack at 5000 K, held it at 3200 K for 4.5 ps, cooled it to 1400 K in 9 ps and then to 100 K, and relaxed it. r²SCAN at 500 eV (PAW, Γ point, dipole correction) then relaxed it for up to 12 steps, towards 0.12 eV/Å. Atoms tagged 0 stayed where the potentials put them, and those tagged 2 moved as one body. The undoped stacks' and crystalline oxides' values were calculated beforehand in the DFT code, with the same PAW files. A threshold shift is the vacuum step of a blank, which is the same stack with a layer of HfO₂, less this stack's. In trials with P alone, no chain of bonds joined the silica to the hafnia in 3 of 16 cells. The shift of such a cell is that of two separate faces with the oxide between them, and not of a bonded gate stack.", "check_against_measurements": "This method missed its check: for six elements, differences between mean shifts were 0.32 V off, where 0.25 was allowed and predicting no change gives 0.44. That supports a large change's direction, and not its size. The other quantities are unchecked. No measured shift was compared for P. No measured shift was compared for Zr.", "limits": "There is no silicon channel, gate metal or fixed charge, and the layer was put at the interface by hand. The potentials have no explicit long-range electrostatics. PET-MAD's energies favour large dipoles more than r²SCAN's do, so it probably exaggerates differences between layers. The slab's free faces can set its gap. The melt's height is fixed by an assumed volume for each oxide, which the added thickness mostly repeats.", "note": "This is one small glass. Its step scatters from glass to glass by 0.6 to 1.2 V, depending on the layer, so only the mean of many is a prediction. A state's shares are as the DFT code divides it among the atoms, and another division would give other shares.", "zero_of_the_shifts": "The blank only adds HfO₂ to HfO₂, which should shift nothing, yet its vacuum step lies 0.26 ± 0.05 V from that of the stack with no layer, for an unknown cause. So the zero of these shifts is unsure by about that much, and those from the blank were mostly more negative than the measured ones. This layer's mean shift is negative from the blank and positive from the stack with no layer, so the calculation doesn't show which way it moves a threshold.", "threshold_shift_of_all_cells_V": {"mean": -0.114, "standard_error": 0.075, "cells": 125, "mean_from_the_stack_with_no_layer": 0.138}, "r2SCAN": {"vacuum_step_hafnia_less_silica_eV": -1.812, "slab_gap_eV": 4.384, "highest_filled_state_shares": {"O": 0.95, "Si": 0.01, "Hf": 0.03, "P": 0.0, "Zr": 0.01}, "lowest_empty_state_shares": {"O": 0.31, "Si": 0.0, "Hf": 0.16, "P": 0.0, "Zr": 0.52}, "threshold_shift_V": 0.522, "largest_force_left_eV_per_angstrom": 0.096, "dopants": {"P": {"effective_coordination_number": 3.96, "oxygen_bond_angstrom": 1.533, "share_of_its_oxygens_on_Si": 0.38, "share_of_its_oxygens_on_Hf": 0.38}, "Zr": {"effective_coordination_number": 4.78, "oxygen_bond_angstrom": 2.056, "share_of_its_oxygens_on_Si": 0.36, "share_of_its_oxygens_on_Hf": 0.48}}, "Si_O_Si_bridges": 42, "oxygens_on_one_Si": 12, "O_O_bonds": 0}, "structure_from_the_learned_potentials": {"cell_angstrom": [10.5, 10.5, 30.0], "elements": "O Si O Si O O O Si Si Si Si O O O O O O O Si O O O O O O O O Si Si O O O Si Si Si Si O O O O O Si O Si Si O O Si O O O Si Si Si O O Si O O O O O O O O O O Si Si O O Si O O O Hf Hf O O O O Hf Hf O O Hf O O O Hf Hf O Hf O O O O O O Hf Hf Hf O Hf Hf O O O O O O O O O Hf Hf Hf O O O O Hf Hf O O O Hf O O Hf O Hf Hf O Hf O O O O Hf O O O O O O P Zr O O O O Zr O Zr O Zr O P O Zr O O O Zr O O O O", "tags": "0001110010001000011100110010001011000011000011100001111111001111101111101221112211222212211111211122221112111111111222212222221111212121221222221111111111111111111111111", "positions_angstrom": [[5.39, 8.342, 6.028], [2.246, 3.444, 6.112], [2.34, 6.485, 8.096], [3.716, 8.975, 11.08], [9.207, 5.173, 10.924], [6.1, 10.148, 14.113], [1.194, 2.421, 5.395], [0.856, 8.887, 6.611], [8.946, 4.096, 9.713], [4.861, 2.137, 6.727], [2.404, 6.354, 6.467], [0.125, 1.775, 7.72], [9.573, 9.413, 10.559], [1.341, 10.381, 6.173], [5.27, 7.155, 8.344], [6.27, 3.005, 6.739], [5.158, 4.375, 8.587], [3.458, 3.618, 10.421], [2.089, 0.883, 11.078], [3.382, 4.066, 13.136], [3.773, 2.955, 5.82], [7.704, 4.504, 8.623], [6.404, 2.137, 15.183], [2.011, 2.686, 15.126], [3.962, 6.274, 6.099], [1.108, 8.76, 8.208], [2.617, 8.073, 10.276], [6.443, 4.4, 7.592], [5.823, 9.786, 6.642], [7.312, 9.922, 6.053], [7.326, 0.299, 10.418], [1.628, 7.661, 5.872], [3.047, 3.816, 14.702], [7.184, 1.844, 10.936], [0.986, 2.712, 8.7], [5.941, 8.342, 9.2], [6.418, 5.698, 6.6], [5.719, 9.681, 8.271], [3.456, 0.06, 10.776], [0.176, 6.781, 12.611], [4.353, 1.982, 8.278], [0.433, 1.247, 6.216], [5.031, 0.62, 6.169], [8.786, 10.09, 6.606], [10.076, 10.15, 11.902], [5.181, 8.516, 10.587], [3.933, 8.852, 12.716], [1.553, 7.498, 9.11], [9.752, 8.802, 6.343], [9.444, 0.815, 5.754], [1.853, 4.984, 5.777], [2.573, 3.653, 11.79], [0.183, 5.818, 11.299], [5.063, 8.785, 13.89], [6.102, 7.56, 13.747], [9.513, 1.122, 12.122], [5.503, 0.689, 15.262], [2.192, 2.103, 12.131], [0.121, 3.906, 9.347], [8.699, 10.322, 8.221], [7.528, 8.291, 9.472], [5.804, 2.485, 10.391], [4.465, 3.572, 15.501], [0.463, 6.702, 9.954], [1.546, 1.613, 9.748], [2.088, 3.343, 7.711], [1.337, 4.683, 11.596], [8.28, 9.735, 9.655], [4.657, 3.094, 9.451], [8.404, 2.698, 10.283], [7.099, 1.873, 12.545], [5.295, 6.881, 6.742], [5.791, 9.324, 18.854], [7.69, 0.528, 24.601], [7.362, 9.278, 22.788], [4.72, 5.643, 20.378], [9.767, 2.063, 16.578], [0.703, 7.641, 20.977], [10.13, 0.533, 24.55], [4.833, 9.284, 22.592], [3.047, 10.176, 17.24], [1.837, 4.246, 19.317], [0.999, 4.028, 23.077], [2.439, 4.027, 24.603], [4.88, 7.533, 24.55], [8.835, 5.778, 24.177], [5.729, 0.06, 16.73], [7.69, 4.028, 24.605], [2.112, 2.278, 22.789], [9.968, 2.065, 20.47], [7.066, 7.534, 19.12], [8.931, 1.789, 18.547], [7.788, 3.696, 18.525], [8.339, 9.182, 18.769], [2.44, 0.527, 24.603], [9.462, 9.456, 13.271], [8.774, 0.507, 20.755], [0.85, 0.41, 20.843], [7.362, 2.28, 22.79], [3.584, 5.778, 24.178], [3.585, 9.277, 24.176], [6.249, 4.03, 23.078], [1.14, 2.329, 19.152], [9.545, 5.695, 20.512], [9.71, 9.296, 20.464], [2.112, 9.278, 22.788], [3.748, 3.722, 19.723], [9.547, 2.195, 14.629], [6.635, 4.677, 14.748], [8.348, 0.607, 16.313], [0.718, 4.107, 20.991], [5.99, 4.08, 20.906], [3.253, 8.716, 19.358], [2.788, 6.018, 20.067], [5.071, 2.27, 20.383], [0.998, 0.528, 23.077], [8.836, 2.279, 24.178], [10.13, 4.034, 24.547], [10.084, 2.285, 22.593], [8.82, 7.324, 15.029], [7.69, 7.528, 24.602], [1.0, 7.528, 23.075], [8.835, 9.278, 24.177], [2.439, 7.527, 24.601], [10.084, 9.287, 22.591], [10.083, 5.787, 22.591], [4.701, 9.514, 20.536], [0.361, 5.86, 19.029], [0.608, 9.241, 18.872], [1.633, 7.485, 19.232], [2.112, 5.777, 22.788], [1.877, 0.376, 18.88], [6.249, 7.528, 23.077], [5.961, 0.508, 21.023], [6.249, 0.528, 23.076], [7.928, 5.705, 19.008], [7.362, 5.777, 22.791], [10.131, 7.533, 24.548], [5.819, 7.581, 20.912], [3.585, 2.277, 24.179], [4.834, 2.284, 22.594], [4.88, 4.032, 24.55], [4.88, 0.53, 24.549], [4.833, 5.787, 22.593], [0.777, 6.614, 15.836], [8.792, 3.769, 20.348], [2.022, 5.961, 16.395], [7.386, 0.323, 18.089], [2.814, 5.419, 15.173], [1.87, 4.735, 17.302], [5.234, 6.54, 18.731], [1.184, 10.211, 11.76], [8.372, 0.954, 13.766], [8.598, 7.521, 20.644], [0.046, 7.885, 14.262], [4.006, 0.933, 14.828], [2.18, 0.496, 15.527], [4.3, 8.592, 15.314], [5.988, 3.614, 15.617], [3.637, 0.778, 19.939], [7.045, 6.713, 15.241], [6.41, 2.066, 18.903], [6.486, 7.647, 16.887], [1.243, 9.446, 14.772], [4.484, 8.595, 17.313], [2.761, 7.061, 17.24], [0.91, 0.99, 17.049], [9.085, 3.851, 17.084], [6.304, 3.918, 17.059]]}, "structure_after_r2SCAN": {"cell_angstrom": [10.5, 10.5, 30.0], "elements": "O Si O Si O O O Si Si Si Si O O O O O O O Si O O O O O O O O Si Si O O O Si Si Si Si O O O O O Si O Si Si O O Si O O O Si Si Si O O Si O O O O O O O O O O Si Si O O Si O O O Hf Hf O O O O Hf Hf O O Hf O O O Hf Hf O Hf O O O O O O Hf Hf Hf O Hf Hf O O O O O O O O O Hf Hf Hf O O O O Hf Hf O O O Hf O O Hf O Hf Hf O Hf O O O O Hf O O O O O O P Zr O O O O Zr O Zr O Zr O P O Zr O O O Zr O O O O", "tags": "0001110010001000011100110010001011000011000011100001111111001111101111101221112211222212211111211122221112111111111222212222221111212121221222221111111111111111111111111", "positions_angstrom": [[5.39, 8.342, 6.028], [2.246, 3.444, 6.112], [2.34, 6.485, 8.096], [3.686, 8.982, 11.044], [9.171, 5.171, 10.905], [5.936, 10.129, 14.064], [1.194, 2.421, 5.395], [0.856, 8.887, 6.611], [8.94, 4.086, 9.703], [4.861, 2.137, 6.727], [2.404, 6.354, 6.467], [0.125, 1.775, 7.72], [9.574, 9.447, 10.544], [1.341, 10.381, 6.173], [5.27, 7.155, 8.344], [6.27, 3.005, 6.739], [5.158, 4.375, 8.587], [3.424, 3.626, 10.386], [2.06, 0.887, 11.077], [3.323, 4.091, 13.096], [3.773, 2.955, 5.82], [7.704, 4.504, 8.623], [6.186, 2.132, 15.153], [1.819, 2.683, 15.006], [3.962, 6.274, 6.099], [1.108, 8.76, 8.208], [2.596, 8.072, 10.263], [6.443, 4.4, 7.592], [5.823, 9.786, 6.642], [7.312, 9.922, 6.053], [7.31, 0.304, 10.408], [1.628, 7.661, 5.872], [2.864, 3.814, 14.622], [7.157, 1.849, 10.917], [0.986, 2.712, 8.7], [5.941, 8.342, 9.2], [6.418, 5.698, 6.6], [5.719, 9.681, 8.271], [3.422, 0.068, 10.759], [0.079, 6.785, 12.583], [4.353, 1.982, 8.278], [0.433, 1.247, 6.216], [5.031, 0.62, 6.169], [8.786, 10.09, 6.606], [10.035, 10.178, 11.9], [5.16, 8.534, 10.576], [3.822, 8.831, 12.669], [1.553, 7.498, 9.11], [9.752, 8.802, 6.343], [9.444, 0.815, 5.754], [1.853, 4.984, 5.777], [2.531, 3.672, 11.745], [0.136, 5.827, 11.271], [4.924, 8.758, 13.851], [5.953, 7.528, 13.713], [9.467, 1.144, 12.137], [5.306, 0.677, 15.184], [2.157, 2.126, 12.105], [0.121, 3.906, 9.347], [8.699, 10.322, 8.221], [7.524, 8.295, 9.488], [5.778, 2.497, 10.39], [4.234, 3.547, 15.481], [0.439, 6.712, 9.936], [1.528, 1.605, 9.741], [2.088, 3.343, 7.711], [1.299, 4.706, 11.572], [8.271, 9.743, 9.65], [4.642, 3.099, 9.44], [8.392, 2.693, 10.28], [7.032, 1.863, 12.528], [5.295, 6.881, 6.742], [5.486, 9.295, 18.766], [7.292, 0.496, 24.488], [6.964, 9.246, 22.675], [4.374, 5.616, 20.267], [9.528, 2.064, 16.543], [0.338, 7.584, 20.849], [9.733, 0.501, 24.437], [4.435, 9.252, 22.478], [2.816, 10.174, 17.146], [1.511, 4.206, 19.215], [0.602, 3.996, 22.963], [2.041, 3.995, 24.49], [4.482, 7.5, 24.437], [8.438, 5.746, 24.063], [5.502, 0.028, 16.646], [7.292, 3.996, 24.492], [1.715, 2.246, 22.676], [9.628, 2.034, 20.36], [6.748, 7.495, 19.019], [8.622, 1.779, 18.46], [7.488, 3.671, 18.444], [8.042, 9.124, 18.633], [2.042, 0.495, 24.49], [9.342, 9.461, 13.222], [8.417, 0.465, 20.594], [0.487, 0.377, 20.738], [6.964, 2.247, 22.676], [3.186, 5.745, 24.064], [3.187, 9.244, 24.063], [5.852, 3.997, 22.965], [0.798, 2.297, 19.04], [9.228, 5.686, 20.389], [9.373, 9.259, 20.343], [1.714, 9.246, 22.675], [3.412, 3.691, 19.616], [9.398, 2.194, 14.603], [6.407, 4.635, 14.646], [8.132, 0.594, 16.234], [0.377, 4.089, 20.876], [5.644, 4.049, 20.792], [2.913, 8.696, 19.257], [2.448, 5.988, 19.968], [4.739, 2.239, 20.256], [0.601, 0.496, 22.964], [8.438, 2.246, 24.065], [9.733, 4.001, 24.434], [9.687, 2.253, 22.479], [8.605, 7.371, 15.004], [7.293, 7.496, 24.489], [0.602, 7.496, 22.962], [8.437, 9.246, 24.064], [2.042, 7.494, 24.488], [9.686, 9.255, 22.478], [9.685, 5.755, 22.478], [4.366, 9.485, 20.421], [0.042, 5.827, 18.893], [0.294, 9.21, 18.756], [1.308, 7.45, 19.113], [1.714, 5.744, 22.675], [1.573, 0.33, 18.758], [5.851, 7.496, 22.964], [5.609, 0.481, 20.914], [5.851, 0.495, 22.963], [7.633, 5.684, 18.901], [6.964, 5.745, 22.677], [9.733, 7.501, 24.434], [5.457, 7.542, 20.809], [3.187, 2.245, 24.065], [4.437, 2.252, 22.481], [4.482, 4.0, 24.436], [4.483, 0.498, 24.436], [4.435, 5.755, 22.48], [0.504, 6.53, 15.756], [8.467, 3.749, 20.264], [1.764, 5.915, 16.31], [7.114, 0.292, 18.0], [2.589, 5.407, 15.099], [1.619, 4.685, 17.206], [4.906, 6.515, 18.623], [1.147, 10.246, 11.797], [8.262, 0.917, 13.743], [8.245, 7.499, 20.552], [-0.149, 7.868, 14.228], [3.814, 0.902, 14.729], [1.976, 0.504, 15.42], [4.103, 8.558, 15.237], [5.757, 3.608, 15.548], [3.304, 0.754, 19.829], [6.862, 6.664, 15.205], [6.093, 2.04, 18.788], [6.234, 7.614, 16.816], [1.068, 9.404, 14.741], [4.207, 8.558, 17.218], [2.475, 7.033, 17.146], [0.683, 0.97, 16.935], [8.809, 3.847, 17.024], [6.053, 3.976, 16.981]]}, "run_times": ["melt and quench of 2 cells with the learned potential PET-MAD, 64 runs (169 atoms): 2,249 to 5,240 s each on 4 vCPUs (AMD EPYC, Intel Xeon).", "r²SCAN relaxation, 126 runs (169 atoms): 118 to 813 s each on 16 vCPUs (AMD EPYC, Intel Xeon).", "HSE06 single point, 3 runs (169 atoms): 500 to 731 s each on 16 vCPUs (AMD EPYC)."]}